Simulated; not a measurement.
{"formula": "ScAsO3", "space_group": "C2/c", "property": "orbital make-up of the electronic states", "method": {"name": "r²SCAN, with Löwdin's projections of the states", "program": "our DFT code", "known_error": "In our tests on 61 crystals, our DFT code and VASP agreed within 0.05 eV on a centre and 1 point on a share nine times in ten, but another choice of orbitals often changes a share by 10 to 60% of itself, and typically moves a centre by 0.1 eV, or by 0.3 for an early metal's d and 0.7 for a metal's p."}, "notes": ["Our DFT code projects the states on free atoms' orbitals, made orthogonal by Löwdin's method, and our own script averages over energy, so counts and shares are approximate.", "A shell's centre is the mean energy of the middle 80% of its filled states, over all its element's atoms, and its marks are the means around their 10% and 90% points. Its count includes its share of the bonds, so a formally empty shell has one too.", "What a shell has below the lowest energy that is counted, as in the 2s bands of N, O and F, is left out, so its count can be short.", "Energies are from the valence-band top, and states are counted down to −12 eV, or −17 for As 4s. A shell may have gaps between its marks, so its centre is a mean and needn't be a level. Weight in a distant band can pull a mark far out, and the centre too.", "The shares of the highest filled and the lowest empty state are means over any states that are degenerate with them. Those within 0.3 eV can differ, since a flatter band nearby can outweigh that state.", "The rest of the states lies in shells that aren't named, such as most elements' outer s, or in no orbital, as between the atoms. Most metals' empty p shells aren't projected on, so their neighbours' counts and shares take in part of that weight.", "The d shell of Sc is wide enough to take in part of the neighbours' states, so its weight in the filled states can be too high.", "The remaining notes are on the crystal's structure and ground state.", "The gap in r²SCAN is typically 20 to 30% too narrow, by our tests."], "caution": "The crystal's structure or ground state is in some doubt; see the notes after the results.", "values": {"filled_shells": {"Sc 3d": {"electrons_per_atom": 1.1, "centre_eV": -3.25, "lower_mark_eV": -5.6, "upper_mark_eV": -1.2}, "As 4s": {"electrons_per_atom": 1.4, "centre_eV": -6.55, "lower_mark_eV": -9.1, "upper_mark_eV": -0.2}, "As 4p": {"electrons_per_atom": 1.7, "centre_eV": -3.57, "lower_mark_eV": -5.2, "upper_mark_eV": -0.3}, "O 2p": {"electrons_per_atom": 5.0, "centre_eV": -2.82, "lower_mark_eV": -5.6, "upper_mark_eV": -0.9}}, "shares_within_0.3_eV_of_the_valence_band_top_percent": {"O 2p": 59, "As 4s": 18, "As 4p": 17, "Sc 3d": 4, "the rest": 3}, "shares_within_0.3_eV_of_the_conduction_band_bottom_percent": {"Sc 3d": 73, "As 4p": 14, "O 2p": 5, "As 4s": 1, "the rest": 6}, "shares_of_the_highest_filled_state_percent": {"O 2p": 56, "As 4s": 20, "As 4p": 17, "Sc 3d": 5, "the rest": 2}, "shares_of_the_lowest_empty_state_percent": {"Sc 3d": 61, "As 4p": 21, "O 2p": 7, "the rest": 10}}, "structure": {"cell": {"a": 9.754, "b": 5.909, "c": 9.91, "beta": 106.75}, "sites": [["Sc", "4c", 0.25, 0.25, 0], ["Sc", "4e", 0, 0.2393, 0.25], ["As", "8f", 0.1546, 0.3842, 0.656], ["O", "8f", 0.089, 0.334, 0.0922], ["O", "8f", 0.1563, 0.4682, 0.8297], ["O", "8f", 0.1682, 0.0322, 0.3554]], "relaxed_in": "r²SCAN", "starting_structure": "a guess, made by putting other elements into another crystal's structure, and relaxing or resizing it with learned potentials"}, "ground_state": {"method": "r²SCAN", "program": "our DFT code", "energy_above_hull_meV_per_atom": 34, "magnetic_order": "none"}, "notes_on_the_results": {"notes": ["The remaining notes are on the crystal's structure and ground state.", "Another structure of this formula, one from Alexandria in space group R3m, lies 5 meV per atom below the crystal."]}, "run_times": {"this_property": ["Our DFT code, r²SCAN single point with density of states (20 atoms, 75 k-points, 726-point k-mesh for the density of states): 31 s on 16 vCPUs (AMD EPYC)."]}}